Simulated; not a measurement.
{"formula": "V2RhGa", "space_group": "I4/mmm", "property": "relaxed structure and formation energy", "method": {"name": "r²SCAN", "program": "dft", "known_error": "On magnetic metals in our tests, it missed measured formation enthalpies by 0.08 eV per atom and volumes by 2% on average. Its competing phases and elements may have used any of our builds. Put on one zero, their energies agreed within 0.13 meV per atom in nine of ten, but about one magnetic run in fifty ended in another state."}, "notes": ["A learned potential took the relaxation's first steps, and DFT finished it. No distortion of lower symmetry was looked for, except any that an order of spins or orbitals brings, so the crystal may be unstable against one.", "The hull is built from a list of measured and predicted phases of these elements, in the same method. Most of those were relaxed by a learned potential and then loosely by DFT, which in a few left the potential's cell as it was.", "In our tests the cohesive energies of 22 transition metals missed by 0.4 eV per atom on average, and a compound carries its elements' errors in proportion.", "The states at the Fermi level are averaged over about 0.1 eV.", "A label such as V1 counts that element's sites, in the structure's order.", "The formation energy is relative to bcc V, fcc Rh and α-Ga.", "Our list of phases has no other structure of this formula, so none was compared.", "r²SCAN can give a metal moments that are too large, or that the real one lacks, and can choose the wrong order."], "values": {"formation_energy_eV_per_atom": -0.465, "energy_above_hull_meV_per_atom": 8, "cohesive_energy_eV_per_atom": 4.87, "band_gap_eV": 0.0, "states_at_fermi_level_per_eV_per_atom": 0.38, "unenhanced_sommerfeld_coefficient_mJ_per_K2_per_mol_of_atoms": 0.89, "density_g_per_cm3": 8.48, "volume_Å3_per_atom": 13.44, "magnetic_order": "antiferromagnetic", "kind_of_order_is_decided_in_this_method": true, "net_moment_μB_per_formula_unit": 0.0, "dimensions_of_bonding": 3, "is_polar": false, "nearest_neighbours_Å": {"Rh–Ga": 2.56, "V–V": 2.56}, "neighbours": {"V1": "8 V (4 at 2.56 and 4 at 2.93 Å), 4 Ga at 2.63 Å and 2 Rh at 3.14 Å", "V2": "5 V (4 at 2.56 and 1 at 3.00 Å), 4 Rh at 2.64 Å and 4 Ga at 2.93 Å", "Rh": "4 Ga at 2.56 Å, 6 V (4 at 2.64 and 2 at 3.14 Å) and 4 Rh at 2.93 Å", "Ga": "4 Rh at 2.56 Å and 8 V (4 at 2.63 and 4 at 2.93 Å)"}, "shortest_distances_of_other_pairs_Å": {"Ga–Ga": 3.26}, "lowest_mixture_of_other_formulas": [{"formula": "V5RhGa2", "space_group": "P-4m2", "share_of_atoms": 0.667, "formation_energy_eV_per_atom": -0.398, "structure_is_by_analogy": true}, {"formula": "Rh2VGa", "space_group": "I4/mmm", "share_of_atoms": 0.333, "formation_energy_eV_per_atom": -0.622, "structure_is_from": "OQMD"}], "energy_above_that_mixture_meV_per_atom": 8}, "structure": {"cell": {"a": 4.14, "c": 12.553}, "sites": [["V", "4c", 0, 0.5, 0], ["V", "4e", 0, 0, 0.1194], ["Rh", "4d", 0, 0.5, 0.25], ["Ga", "4e", 0, 0, 0.3702]], "relaxed_in": "r²SCAN", "before_relaxation": {"source": "a calculated one from the Alexandria database", "space_group": "I4/mmm", "cell": {"a": 4.168, "c": 12.624}, "sites": [["V", "4c", 0, 0.5, 0], ["V", "4e", 0, 0, 0.118], ["Rh", "4d", 0, 0.5, 0.25], ["Ga", "4e", 0, 0, 0.37]]}}, "run_times": {"relaxation_and_ground_state": ["The learned potential PET-OMat, first guess at the structure, which DFT may not use (8 atoms): 9 s on 4 vCPUs (AMD EPYC).", "r²SCAN single point, 12 runs: from 8 s (8 atoms, 400 k-points, light settings) to 30 s (16 atoms, 196 k-points, spin-polarised, light settings) on 4 vCPUs (AMD EPYC), summing to 3.4 min.", "r²SCAN single point, 2 runs (spin-polarised): 12 s (8 atoms, 800 k-points) and 16 s (16 atoms, 200 k-points, light settings) on 16 vCPUs (AMD EPYC).", "r²SCAN relaxation, 2 runs (8 atoms, 400 k-points, 6 steps): 14 to 18 s each on 4 vCPUs (AMD EPYC).", "r²SCAN relaxation (8 atoms, 400 k-points, spin-polarised, 6 steps): 16 s on 16 vCPUs (AMD EPYC).", "r²SCAN single point with band energies (8 atoms, 800 k-points, bands at 327 k-points, spin-polarised): 32 s on 16 vCPUs (AMD EPYC).", "Together these used 37 vCPU-minutes."]}}